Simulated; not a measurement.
{"formula": "MgFeIrO6", "space_group": "P-31c", "property": "Raman spectrum", "method": {"name": "harmonic modes at Γ, from force constants by displacements in r²SCAN+U", "program": "The DFT code, with our own scripts for the modes and their symmetries", "known_error": "In our tests on 8 metals, half of 23 measured Raman lines were met within 2.1%, but three were 13 to 15% off."}, "notes": ["Only a few kinds of bond are examined in naming a mode's motion, so it may also stretch others.", "The lines' areas aren't calculated.", "Scattering by magnons is left out.", "The k-points can move a metal's low modes far: in our tests a denser mesh raised one by half in one metal, and made a large imaginary one real in another.", "The values leave out spin–orbit coupling.", "The remaining notes are on the crystal's structure and ground state.", "The magnetic orders were compared without spin–orbit coupling, which is strong on Ir, and can change which is lowest.", "r²SCAN+U can choose the wrong magnetic order, or give one to a crystal that really has none."], "caution": "Some of these results are doubtful; see the notes after them.", "values": {"lines_allowed_by_symmetry": 11, "strongest_line_cm-1": null, "strongest_line_percent_of_area": null, "strongest_line_efficiency_1e-9_per_cm_per_sr": null, "total_efficiency_1e-9_per_cm_per_sr": null, "lines": [{"frequency_cm-1": 112, "symmetry": "Eg", "kinetic_energy_and_motion": "Ir 66%, O 27%"}, {"frequency_cm-1": 256, "symmetry": "Eg", "kinetic_energy_and_motion": "O 94%"}, {"frequency_cm-1": 337, "symmetry": "Eg", "kinetic_energy_and_motion": "O 81%, Ir 19%"}, {"frequency_cm-1": 356, "symmetry": "Eg", "kinetic_energy_and_motion": "Mg 57%, O 35%"}, {"frequency_cm-1": 433, "symmetry": "A1g", "kinetic_energy_and_motion": "O 100%"}, {"frequency_cm-1": 433, "symmetry": "Eg", "kinetic_energy_and_motion": "O 95%"}, {"frequency_cm-1": 503, "symmetry": "Eg", "kinetic_energy_and_motion": "O 81%, Mg 18%"}, {"frequency_cm-1": 516, "symmetry": "A1g", "kinetic_energy_and_motion": "O 100%"}, {"frequency_cm-1": 569, "symmetry": "Eg", "kinetic_energy_and_motion": "O 93%; stretches Ir–O and Fe–O"}, {"frequency_cm-1": 605, "symmetry": "Eg", "kinetic_energy_and_motion": "O 93%; stretches Ir–O"}, {"frequency_cm-1": 740, "symmetry": "A1g", "kinetic_energy_and_motion": "O 100%; stretches Ir–O"}], "optical_modes_by_where_symmetry_allows_them": {"Raman": "3A1g + 8Eg", "infrared": "5A2u + 9Eu", "neither Raman nor infrared": "4A1u + 5A2g"}}, "structure": {"cell": {"a": 4.996, "c": 8.608}, "sites": [["Mg", "2c", "1/3", "2/3", 0.25], ["Fe", "2b", 0, 0, 0], ["Ir", "2d", "2/3", "1/3", 0.25], ["O", "12i", 0.0205, 0.3509, 0.6265]], "relaxed_in": "r²SCAN+U (U = 2.5 eV on Fe)", "starting_structure": "a calculated one from the Alexandria database"}, "ground_state": {"method": "r²SCAN+U", "program": "dft", "energy_above_hull_meV_per_atom": 122, "magnetic_order": "ferrimagnetic"}, "notes_on_the_results": {"notes": ["In r²SCAN+U the crystal has no gap, so any laser would be in resonance.", "A separate calculation of its harmonic spectrum, by frozen waves, found no imaginary mode at its own wavevectors.", "The remaining notes are on the crystal's structure and ground state.", "The crystal comes out as a metal with its U, which suits insulators: a U favours moments, and an order of charges or orbitals that would open a gap can be missed.", "Spin–orbit coupling takes the ground state's density of states at the Fermi level from 0.28 to 0.35 per eV per atom."]}, "run_times": {"this_property": ["r²SCAN+U finite-difference Γ-point phonons with their ground state (18 atoms, 600 k-points, spin-polarised): 33 min on 16 vCPUs (Intel Xeon)."]}}